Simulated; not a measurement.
{"formula": "AgGa6Sn", "space_group": "P-1", "property": "Bader charges", "method": {"name": "r²SCAN, with Bader's analysis of the density", "program": "our DFT code", "known_error": "In our tests on over 100 crystals, our DFT code's and VASP's mean charges of an element differed by 0.01 e in the median, and by about 0.3 e at most, in perchlorates, where our DFT code's match a calculation with all the electrons."}, "notes": ["A Bader charge is not an oxidation state: in a salt it's usually smaller, and in an alloy it also counts how the atoms share the space.", "Our own script averages the atoms' charges, and gives any maximum of the density on a bond between two like atoms of a non-metal or metalloid to those atoms.", "Electrons between the atoms, as in an electride, count as an atom's unless the density has a maximum there.", "The values leave out spin–orbit coupling.", "The remaining notes are on the crystal's structure and ground state.", "r²SCAN puts grey tin, the reference for Sn, about 0.1 eV per atom too far below white tin, the metal (against the real difference in Mehl et al., arXiv:2010.07168). So a metal's formation energy can be about 0.1 eV too high for each Sn atom, as our fit to measured intermetallics also finds, with a wide scatter. That changes its energy above the hull only where elemental Sn is a competing phase."], "values": {"mean_charges_e": {"Ag": -0.27, "Ga": 0.03, "Sn": 0.07}, "mean_basin_volumes_Å3": {"Ag": 20.2, "Ga": 18.6, "Sn": 24.6}}, "structure": {"cell": {"a": 4.444, "b": 5.49, "c": 6.824, "alpha": 91.43, "beta": 90.91, "gamma": 69.9}, "sites": [["Ag", "1a", 0, 0, 0], ["Ga", "2i", 0.2424, 0.8949, 0.6398], ["Ga", "2i", 0.2794, 0.3716, 0.0996], ["Ga", "2i", 0.4461, 0.773, 0.2635], ["Sn", "1g", 0, 0.5, 0.5]], "relaxed_in": "r²SCAN", "starting_structure": "a calculated one from the Alexandria database"}, "ground_state": {"method": "r²SCAN", "program": "our DFT code", "energy_above_hull_meV_per_atom": 133, "magnetic_order": "none"}, "run_times": {"this_property": ["Our DFT code, r²SCAN single point with Bader charges (8 atoms, 576 k-points): 21 s on 16 vCPUs (AMD EPYC)."]}}